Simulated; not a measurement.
{"formula": "InAlP2", "space_group": "I-42d", "property": "point defect", "of": {"defect": "P on Al's site"}, "method": {"name": "HSE06 supercell at one k-point, with the atoms held where r²SCAN left them after a search in PBEsol, and corrected for its size", "program": "VASP 6.6.1, with our DFT code for the band gap and the permittivities, and pydefect 0.10.1 for the correction", "known_error": "This sort of defect wasn't checked systematically, but donors' levels deeper than 0.1 eV were 0.3 eV from measured ones on average, and anion vacancies' 0.5 eV."}, "notes": ["Charges from +2 to −2 were calculated, in a supercell of 48 atoms whose images lie 10.6 Å apart. There, at one mean-value k-point, away from Γ, VASP relaxed 15 defect structures with PBEsol, and then, with r²SCAN, the best at each charge that the defect held. A relaxation stops, often at its first step in the second functional, once it is predicted to gain under 4 meV more in the first or 8 meV in the second, and that gain is counted. One that runs out of steps may have up to 50 meV left. The size correction (after Kumagai and Oba) uses a static permittivity of 10.9 to 11.1 by axis.", "Only the nearest neighbours are listed, so longer bonds may be left out.", "The remaining notes are on the crystal's structure and ground state.", "The gap in r²SCAN is typically 20 to 30% too narrow, by our tests."], "caution": "Some of these results are doubtful; see the notes after them.", "values": {"host_band_gap_eV": 2.36, "stable_charges": [2, 1, 0, -1], "transition_levels": [{"charges": "+2/+1", "above_valence_band_eV": 1.32, "below_conduction_band_eV": 1.04}, {"charges": "+1/0", "above_valence_band_eV": 1.36, "below_conduction_band_eV": 1.0}, {"charges": "0/-1", "above_valence_band_eV": 2.27, "below_conduction_band_eV": 0.09}]}, "structure": {"cell": {"a": 5.691, "c": 11.327}, "sites": [["In", "4a", 0, 0, 0], ["Al", "4b", 0, 0, 0.5], ["P", "8d", 0.2773, 0.25, 0.125]], "relaxed_in": "r²SCAN", "starting_structure": "a calculated one from the Alexandria database"}, "ground_state": {"method": "r²SCAN", "program": "our DFT code", "energy_above_hull_meV_per_atom": 0, "magnetic_order": "none"}, "notes_on_the_results": {"notes": ["VASP then ran HSE06 on five of the defect's structures and on the perfect cell, with the atoms held. Those are the states that were stable in r²SCAN or might become so, and the hybrid hasn't tested any other charge. The valence-band top is the perfect cell's highest level, moved by r²SCAN's step from its k-point to the true top, and the gap of 2.4 eV is HSE06's by our DFT code.", "As the Fermi level rises through the gap, the defect's charge goes from +2 to +1, then 0, then −1. (+2/+1) lies 1.32 eV above the valence-band top and 1.04 eV below the conduction-band bottom. (+1/0) lies 1.36 eV above the valence-band top and 1.00 eV below the conduction-band bottom. (0/−1) lies 2.27 eV above the valence-band top and 0.09 eV below the conduction-band bottom.", "Counting from the valence-band top, the study from r²SCAN's energies, in the same gap, has (+2/+1) at 1.23 eV; (+1/0) at 1.39 eV; (0/−1) at 2.19 eV.", "At a charge of +2, it has 4 P at 2.24 Å, where Al had 4 P at 2.37 Å. At a charge of +1, with one unpaired electron and 70% of the atoms' spin on four P, it has 4 P at 2.29 to 2.33 Å, where Al had 4 P at 2.37 Å. At a charge of 0, it has 3 P at 2.23 to 2.25 Å, where Al had 4 P at 2.37 Å (of which 1 P is now 3.54 Å away), and lies 1.3 Å off the site. At a charge of −1, with one unpaired electron and 62% of the atoms' spin on two P, it has 3 P at 2.26 to 2.42 Å, where Al had 4 P at 2.37 Å (of which 1 P is now 3.31 Å away), and lies 1.1 Å off the site.", "The charge +1 is stable by only 0.02 eV, which is within this method's error, so it may not be stable at all. The level (0/−1) lies so near the conduction-band bottom that the charge −1 may not be stable."]}, "run_times": {"this_property": ["Our DFT code, r²SCAN single point (8 atoms, 75 k-points): 5 s on 4 vCPUs (AMD EPYC).", "Our DFT code, HSE06 single point with band energies (8 atoms, 75 k-points, bands at 3 k-points): 38 s on 16 vCPUs (AMD EPYC).", "Our DFT code, r²SCAN single point with band energies (8 atoms, 5×5×5 k-mesh, bands at 4 k-points): 6 s on 4 vCPUs (AMD EPYC).", "Our DFT code, r²SCAN DFPT Γ-point phonons, permittivity and Born charges with their ground state (8 atoms, 75 k-points, 7×7×7 k-mesh for the density and further k-points of its own for the field's response): 26 s on 16 vCPUs (AMD EPYC).", "pydefect, finite-size charge corrections, 20 runs: 2 to 3 s each on 4 vCPUs, summing to 43 s.", "Its runs, timed or not, include those on the perfect crystal, and the semilocal search for the defect's structures."]}}